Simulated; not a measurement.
{"formula": "Rb2NaAgF6", "space_group": "Fm-3m", "property": "altermagnetism and spin splitting", "method": {"name": "r²SCAN", "program": "dft", "known_error": "Its classing of a given order agreed with a second analysis for all 137 antiferromagnets in our tests, so it is as sure as the calculated order and structure."}, "notes": ["These values belong to the calculated collinear order, which may well not be the real one, and another order would have others.", "The remaining notes are on the crystal's structure and ground state.", "r²SCAN can choose the wrong magnetic order, or give one to a crystal that really has none."], "caution": "The crystal's structure or ground state is in some doubt; see the notes after the results.", "structure": {"cell": {"a": 8.616}, "sites": [["Rb", "8c", 0.25, 0.25, 0.25], ["Na", "4a", 0, 0, 0], ["Ag", "4b", 0.5, 0.5, 0.5], ["F", "24e", 0.2594, 0, 0]], "relaxed_in": "r²SCAN", "starting_structure": "a calculated one from the Alexandria database"}, "values": {"is_altermagnet": false, "largest_spin_moment_within_a_sphere_μB": 0.96}, "ground_state": {"method": "r²SCAN", "program": "dft", "energy_above_hull_meV_per_atom": 0, "magnetic_order": "antiferromagnetic"}, "notes_on_the_results": {"notes": ["In the calculated order, spins are opposed in 2/3 of the Ag–Ag pairs at 6.09 Å and in none at 8.62 Å. The real crystal's pattern can be another.", "It isn't an altermagnet, since a translation takes one spin's atoms to the other's, which makes the two spins' bands the same at every k-point. None of the orders that were searched is one.", "The remaining notes are on the crystal's structure and ground state.", "Without a U, the gap in r²SCAN of a compound with moments on an open d shell can be several times too narrow."]}}